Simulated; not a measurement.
{"formula": "BaAg2Au3", "space_group": "Cmcm", "property": "orbital make-up of the electronic states", "method": {"name": "r²SCAN, with Löwdin's projections of the states", "program": "our DFT code", "known_error": "In our tests on 61 crystals, our DFT code and VASP agreed within 0.05 eV on a centre and 1 point on a share nine times in ten, but another choice of orbitals often changes a share by 10 to 60% of itself, and typically moves a centre by 0.1 eV, or by 0.3 for an early metal's d and 0.7 for a metal's p."}, "notes": ["Our DFT code projects the states on free atoms' orbitals, made orthogonal by Löwdin's method, and our own script averages over energy, so counts and shares are approximate.", "A shell's centre is the mean energy of the middle 80% of its filled states, over all its element's atoms, and its marks are the means around their 10% and 90% points. Its count includes its share of the bonds, so a formally empty shell has one too.", "Energies are from the Fermi level, and states are counted down to −12 eV, or −17 for Ba 5p. A shell may have gaps between its marks, so its centre is a mean and needn't be a level. Weight in a distant band can pull a mark far out, and the centre too.", "Densities of states are of both spins, and are converged to about 5%, except beside narrow peaks and in dips. Those at the Fermi level are averaged over about 0.1 eV, so beside a steep edge they take in its tail.", "The empty d shell of Ba is projected on for the shares, and not for the counts.", "The d shell of Ba is wide enough to take in part of the neighbours' states, so its weight at the Fermi level can be too high.", "These states are calculated without spin–orbit coupling, which would split Au 5d and Ba 5p."], "caution": "Some of these results are doubtful; see the notes after them.", "structure": {"cell": {"a": 10.898, "b": 9.426, "c": 5.545}, "sites": [["Ba", "4c", 0, 0.206, 0.25], ["Ag", "8e", 0.2775, 0, 0], ["Au", "4c", 0, 0.5669, 0.25], ["Au", "8g", 0.1896, 0.7666, 0.25]], "relaxed_in": "r²SCAN", "starting_structure": "a calculated one from the Alexandria database"}, "values": {"filled_shells": {"Ba 5p": {"electrons_per_atom": 6.0, "centre_eV": -14.04, "lower_mark_eV": -14.1, "upper_mark_eV": -14.0}, "Ag 4d": {"electrons_per_atom": 9.9, "centre_eV": -4.68, "lower_mark_eV": -6.1, "upper_mark_eV": -3.1}, "Au 5d": {"electrons_per_atom": 9.8, "centre_eV": -4.26, "lower_mark_eV": -5.8, "upper_mark_eV": -2.9}}, "states_at_the_fermi_level_per_eV_per_atom": 0.34, "mean_states_per_eV_per_atom_in_ranges_from_the_fermi_level": {"−1.5 to 0 eV": 0.24, "−0.3 to 0 eV": 0.28, "0 to 0.3 eV": 0.34, "0 to 1.5 eV": 0.4}, "shares_at_the_fermi_level_percent": {"Ba 5d": 18, "Au 5d": 8, "Ag 4d": 5, "the rest": 68}, "states_at_the_fermi_level_per_eV_per_atom_of_its_element": {"Ba 5d": 0.37, "Ag 4d": 0.052, "Au 5d": 0.057}}, "ground_state": {"method": "r²SCAN", "program": "our DFT code", "energy_above_hull_meV_per_atom": 39, "magnetic_order": "none"}, "notes_on_the_results": {"notes": ["Within 1.5 eV of the Fermi level the density of states, per eV and atom and averaged over about 0.1 eV, is highest (0.62) at the upper end of that range. Within 1.5 eV of the Fermi level it is lowest (0.13) at −0.80 eV.", "The rest of the states lies in shells that aren't named, such as most elements' outer s, or in no orbital, as between the atoms. At the Fermi level it is so large that the named shells are a poor description. Most metals' empty p shells aren't projected on, so their neighbours' counts and shares take in part of that weight."]}, "run_times": {"this_property": ["Our DFT code, r²SCAN single point with density of states, 2 runs (12 atoms, 175 k-points, 972-point k-mesh for the density of states): 34 to 42 s each on 16 vCPUs (AMD EPYC).", "Of these, the runs added for the analysis of the shells (methods run: r²SCAN) used 9.1 vCPU-minutes.", "Of these, the runs added for the analysis of the Fermi level (methods run: r²SCAN) used 11 vCPU-minutes.", "A calculation may also rest on runs that weren't added for it."]}}